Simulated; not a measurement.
{"formula": "Zr2Ti4C3Sb3", "space_group": "C2/c", "property": "relaxed structure and formation energy", "method": {"name": "r²SCAN", "program": "dft", "known_error": "On compounds other than oxides and halides in our tests, it missed measured formation enthalpies by 0.06 eV per atom and volumes by 1.6% on average. Its competing phases and elements may have used any of our builds. Put on one zero, their energies agreed within 0.13 meV per atom in nine of ten, but about one magnetic run in fifty ended in another state."}, "notes": ["A learned potential took the relaxation's first steps, and DFT finished it. No distortion of lower symmetry was looked for, except any that an order of spins or orbitals brings, so the crystal may be unstable against one.", "The values with spin–orbit coupling rest on a further run, with no atom moved. All the others leave it out.", "The hull is built from a list of measured and predicted phases of these elements, in the same method. Most of those were relaxed by a learned potential and then loosely by DFT, which in a few left the potential's cell as it was.", "In our tests the cohesive energies of 22 transition metals missed by 0.4 eV per atom on average, and a compound carries its elements' errors in proportion.", "The states at the Fermi level are averaged over about 0.1 eV.", "A label such as Ti1 counts that element's sites, in the structure's order.", "Our list of phases has no other structure of this formula, so none was compared."], "structure": {"cell": {"a": 9.945, "b": 5.742, "c": 13.83, "beta": 103.85}, "sites": [["Zr", "8f", 0.0522, 0.0828, 0.9084], ["Ti", "8f", 0.1102, 0.4157, 0.0802], ["Ti", "8f", 0.2236, 0.4177, 0.4198], ["C", "4c", 0.25, 0.25, 0], ["C", "8f", 0.0862, 0.2583, 0.5], ["Sb", "4e", 0, 0.5569, 0.25], ["Sb", "8f", 0.1803, 0.0968, 0.2504]], "relaxed_in": "r²SCAN", "before_relaxation": {"source": "a calculated one from the Open Quantum Materials Database", "space_group": "C2/c", "cell": {"a": 9.952, "b": 5.733, "c": 13.937, "beta": 103.76}, "sites": [["Zr", "8f", 0.0523, 0.0829, 0.9088], ["Ti", "8f", 0.11, 0.4153, 0.0798], ["Ti", "8f", 0.2239, 0.4176, 0.4203], ["C", "4c", 0.25, 0.25, 0], ["C", "8f", 0.0862, 0.2583, 0.5], ["Sb", "4e", 0, 0.5567, 0.25], ["Sb", "8f", 0.1798, 0.0948, 0.2505]]}}, "values": {"formation_energy_eV_per_atom": -0.796, "energy_above_hull_meV_per_atom": 69, "cohesive_energy_eV_per_atom": 5.85, "band_gap_eV": 0.0, "states_at_fermi_level_per_eV_per_atom": 0.58, "unenhanced_sommerfeld_coefficient_mJ_per_K2_per_mol_of_atoms": 1.36, "density_g_per_cm3": 6.71, "volume_Å3_per_atom": 15.98, "magnetic_order": "none", "formation_energy_with_spin_orbit_eV_per_atom": -0.795, "band_gap_with_spin_orbit_eV": 0.0, "states_at_fermi_level_with_spin_orbit_per_eV_per_atom": 0.58, "dimensions_of_bonding": 3, "is_polar": false, "nearest_neighbours_Å": {"Ti–C": 2.16, "Zr–C": 2.28, "Ti–Sb": 2.93}, "neighbours": {"Zr": "3 C (1 at 2.28 and 2 at 2.31 Å), 3 Sb (1 at 2.96 and 2 at 2.97 Å), 8 Ti at 3.00 to 3.33 Å and 1 Zr at 3.11 Å", "Ti1 and Ti2": "3 C at 2.16 to 2.20 Å, 5 Ti (2 at 2.88 to 2.89 and 3 at 3.30 to 3.32 Å), 3 Sb at 2.93 Å and 4 Zr at 3.00 to 3.33 Å", "C1 and C2": "4 Ti at 2.16 to 2.20 Å and 2 Zr at 2.28 to 2.31 Å [CTi₄Zr₂ octahedron, angles 82 to 99°]", "Sb1 and Sb2": "4 Ti at 2.93 Å, 2 Zr at 2.96 to 2.97 Å and 4 Sb at 3.19 Å"}, "lowest_mixture_of_other_formulas": [{"formula": "Ti6C5", "space_group": "C2/m", "share_of_atoms": 0.55, "formation_energy_eV_per_atom": -0.984, "structure_is_from": "Alexandria"}, {"formula": "Zr5Sb9", "space_group": "P4/n", "share_of_atoms": 0.194, "formation_energy_eV_per_atom": -0.663, "structure_is_by_analogy": true}, {"formula": "ZrSb", "space_group": "Cmcm", "share_of_atoms": 0.183, "formation_energy_eV_per_atom": -0.814, "structure_is_from": "the Materials Project"}, {"formula": "ZrTi6Sb6", "space_group": "P6/mmm", "share_of_atoms": 0.072, "formation_energy_eV_per_atom": -0.629, "structure_is_by_analogy": true}], "energy_above_that_mixture_meV_per_atom": 69}, "notes_on_the_results": {"notes": ["Through its 3 C, Zr shares edges with 1 Zr and 2 Ti, and corners with 1 Zr (Zr–C–Zr 180°) and 8 Ti. Through its 3 C, each Ti shares edges with 1 Zr and 2 Ti, and corners with 4 Zr and 5 Ti (Ti–C–Ti 98 to 180°). That count leaves out Sb.", "The formation energy is relative to ω-Zr (lower in r²SCAN than its usual form), ω-Ti (lower in r²SCAN than its usual form), graphite and rhombohedral Sb.", "No lower state came from starting with parallel or opposed spins."]}, "run_times": {"relaxation_and_ground_state": ["The learned potential PET-MAD, first guess at the structure, which DFT may not use (24 atoms): 11 s on 4 vCPUs (AMD EPYC).", "r²SCAN single point, 13 runs: from 8 s (24 atoms, 100 k-points, light settings) to 54 s (24 atoms, 100 k-points, spin-polarised, light settings) on 16 vCPUs, summing to 5.8 min.", "r²SCAN relaxation, 2 runs (24 atoms): 29 s (120 k-points, 6 steps) and 49 s (243 k-points, 4 steps) on 16 vCPUs (Intel Xeon).", "r²SCAN single point with band energies (24 atoms, 120 k-points, bands at 164 k-points): 80 s on 16 vCPUs (Intel Xeon).", "r²SCAN single point with density of states (24 atoms, 50 k-points, 400-point k-mesh for the density of states): 22 s on 16 vCPUs (Intel Xeon).", "r²SCAN+SOC single point with density of states (24 atoms, 50 k-points, 400-point k-mesh for the density of states): 1.8 min on 16 vCPUs (Intel Xeon).", "Together these used 2.8 vCPU-hours."]}}